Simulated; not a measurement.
{"formula": "Ba2AgSi3", "space_group": "Fddd", "property": "point defect", "of": {"defect": "B on Si's site", "site": ["Si", "16f", 0.125, 0.4653, 0.125]}, "method": {"name": "HSE06 supercell at one k-point, with the atoms held where r²SCAN left them after a search in PBEsol, and corrected for its size", "program": "VASP 6.6.1, with our DFT code for the band gap and the permittivities, and pydefect 0.10.1 for the correction", "known_error": "Only two deep acceptors' levels were checked, which were 0.06 and 0.13 eV deeper than measured; those tests had no host whose gap r²SCAN closes."}, "notes": ["The remaining notes are on the crystal's structure and ground state.", "In an intermetallic compound, boride, carbide or silicide of a transition metal, the gap in r²SCAN can be too wide as well as too narrow."], "caution": "Some of these results are doubtful; see the notes after them.", "values": {"host_band_gap_eV": 0.17, "stable_charges": [0], "further_charges_may_be_stable": true, "transition_levels": []}, "structure": {"origin_choice": 2, "cell": {"a": 8.615, "b": 14.934, "c": 19.893}, "sites": [["Ba", "16g", 0.125, 0.125, 0.0006], ["Ba", "16g", 0.125, 0.125, 0.5004], ["Ag", "16f", 0.125, 0.292, 0.125], ["Si", "16f", 0.125, 0.4653, 0.125], ["Si", "32h", 0.114, 0.2953, 0.878]], "relaxed_in": "r²SCAN", "starting_structure": "a measured one from the Crystallography Open Database"}, "ground_state": {"method": "r²SCAN", "program": "our DFT code", "energy_above_hull_meV_per_atom": 0, "magnetic_order": "none"}, "notes_on_the_results": {"notes": ["Charges from +1 to −1 were calculated, in a supercell of 72 atoms whose images lie 12.4 Å apart. There, at one mean-value k-point, away from Γ, VASP relaxed nine defect structures with PBEsol, and then, with r²SCAN, the best at each charge that the defect held. A relaxation stops, often at its first step in the second functional, once it is predicted to gain under 4 meV more in the first or 8 meV in the second, and that gain is counted. One that runs out of steps may have up to 50 meV left. The size correction (after Kumagai and Oba) uses a static permittivity of 27 to 41 by axis, from our DFT code's perturbation theory with r²SCAN. That functional gives this crystal a direct gap of only 0.11 eV, so the permittivity is a rough one, from a coarse k-mesh that avoids the points of high symmetry. Of two sites it is on the one that is lowest at a charge of −1, by 0.01 eV in PBEsol. Its other charges were started only there, and on another site its levels may differ.", "VASP then ran HSE06 on three of the defect's structures and on the perfect cell, with the atoms held. Those are the states that were stable in r²SCAN or might become so, and the hybrid hasn't tested any other charge. The valence-band top is the perfect cell's highest level, moved by r²SCAN's step from its k-point to the true top, and the gap of 0.2 eV is HSE06's by our DFT code.", "The defect is neutral at every Fermi level, with no level found in the gap. No positive state was found to be stable in the gap (though the crossing (+1/0) lies only 0.02 eV inside the valence band). No negative state was found to be stable in the gap (though the crossing (0/−1) lies only 0.01 eV inside the conduction band).", "Counting from the valence-band top, the study from r²SCAN's energies, in the same gap, has no level in the gap.", "At a charge of 0, with one unpaired electron and 31% of the atoms' spin on one Si and one B, it has 2 Si at 2.05 Å and 1 Ag at 2.43 Å, where Si had 2 Si at 2.38 Å and 1 Ag at 2.59 Å.", "In our runs such a defect very seldom keeps an odd electron at every Fermi level, so another stable charge and its level may well have been missed. Only the nearest neighbours are listed, so longer bonds may be left out.", "The remaining notes are on the crystal's structure and ground state.", "Learned potentials relaxed some other structures of this formula and put them higher, and DFT didn't calculate them, so one may still be lower."]}, "run_times": {"this_property": ["Our DFT code, r²SCAN single point (24 atoms, 3×3×3 k-mesh): 19 s on 4 vCPUs (AMD EPYC).", "Our DFT code, HSE06 single point with band energies, 3 runs (24 atoms, 45 k-points): from 5.8 min (bands at 2 k-points) to 7.0 min (bands at 4 k-points) on 32 vCPUs (AMD EPYC), summing to 19 min.", "Our DFT code, r²SCAN single point with band energies (24 atoms, 45 k-points, bands at 4 k-points): 13 s on 16 vCPUs (AMD EPYC).", "Our DFT code, r²SCAN DFPT permittivity and Born charges with their ground state (24 atoms, 3×3×3 k-mesh): 11 min on 16 vCPUs (AMD EPYC).", "Our DFT code, r²SCAN DFPT Γ-point phonons with their ground state (24 atoms, 3×3×3 k-mesh): 77 min on 16 vCPUs (AMD EPYC).", "pydefect, finite-size charge corrections, 11 runs: 2 to 4 s each on 4 vCPUs, summing to 32 s.", "Its runs, timed or not, include those on the perfect crystal, and the semilocal search for the defect's structures."]}}